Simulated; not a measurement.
{"material": "an amorphous solid of 63.3% In₂O₃, 13.0% SnO₂, 23.7% ZnO by moles", "nominal_atomic_percent": {"In": 31.43, "O": 59.47, "Sn": 3.22, "Zn": 5.89}, "how_its_cells_were_made": "The learned potential PET-MAD-S 1.6 cooled 6 melts of about 102 atoms (starting temperature 3100 to 3400 K) at 69 to 210 K/ps, with its pressure corrected to DFT's, to 45% of their starting temperature, and then to 300 K in a few ps. VASP, in r²SCAN+rVV10 without spin, then relaxed each glass's atoms and volume at 0 K. Springs kept the hot anions from pairing. So fast a quench leaves more disorder than a real glass has, and the composition may really crystallise or unmix.", "cells": 6, "density": {"method": "The volume that VASP's r²SCAN+rVV10 gave after the learned potential's quench.", "known_error": "It was 4% from the measured density (root mean square) in 45 oxide glasses and dense films.", "g_per_cm3": 6.82}, "thermal_conductivity": {"method": "Calculated by the harmonic theory of Allen and Feldman, in r²SCAN+rVV10 without spin, by our plane-wave PAW DFT code. That relaxed each cell's atoms again at its volume, to 0.003 eV/Å, and found its force constants by perturbation theory, at 500 eV and Γ. They were interpolated to 4×4×4 wavevectors, with the long-ranged forces of the Born charges. A mode's diffusivity sums its couplings to the others by the heat flux, and we gave that sum's delta function a Gaussian's standard deviation of 0.95 to 0.99 meV, which is four spacings of the lower half of the modes. The modes have Bose–Einstein statistics, and the structure is frozen at every temperature. Anharmonicity, the long free paths of sound waves, any electrons' heat and a film's interfaces are left out.", "known_error": "It usually reads low, and it failed its check on films. For about 55 bulk oxide glasses at room temperature, it gave a median 0.8 of the measured value, and 0.65 to 1.1 for eight in ten. About a quarter of those were measured as diffusivities, which we multiplied by our own heat capacities. For 19 oxide and nitride films the median was 0.8 too, but that range was 0.5 to 1.6, and it predicted the changes between one laboratory's films no better than assuming none. In–Zn and In–Ga–Zn oxides read 0.45 to 0.75, and no oxide of Hf or Zr could be checked. Other temperatures are nearly unchecked, and the cold values can be much lower still, as Si₃N₄'s was at 100 K.", "numerical_tests": "In tests on three to fourteen oxide cells each, other k-points, a higher cutoff or HSE06 moved the value at 300 K by under 2%. Twice the atoms moved Al₂O₃'s by 2%, and SiO₂'s by −1 ± 8%. VASP's force constants, with our own sum, agreed within 3% in two cells.", "at_300_k_w_per_m_k": 0.82, "its_standard_error_over_the_cells": 0.009, "by_cell_at_300_k_w_per_m_k": {"1": 0.841, "2": 0.801, "3": 0.84, "4": 0.823, "5": 0.832, "6": 0.784}, "thermal_diffusivity_at_300_k_mm2_per_s": 0.322, "by_temperature_w_per_m_k": {"100 K": 0.46, "150 K": 0.605, "200 K": 0.706, "250 K": 0.774, "300 K": 0.82, "400 K": 0.875, "500 K": 0.905, "600 K": 0.922}}, "minimum_thermal_conductivity": {"method": "Cahill and Pohl's formula, for comparison, with the speeds of sound from Voigt's averages of VASP's r²SCAN+rVV10 elastic constants. For those a learned potential proposed how the ions follow a strain.", "known_error": "For about 75 oxides and nitrides, the value at 300 K was a median 1.0 times the measured one, and 0.7 to 1.6 for eight in ten. Such cells' Young's moduli average about a fifth under the measured ones, so the speeds are probably a tenth low.", "longitudinal_and_transverse_speeds_km_per_s": [4.96, 2.46], "at_300_k_w_per_m_k": 0.9, "at_high_temperature_w_per_m_k": 1.0}, "thermodynamics": {"method": "Our harmonic sums over the same r²SCAN+rVV10 modes of our DFT code, at constant volume.", "known_error": "They weren't checked against measurements. They leave out anharmonicity, expansion, the glass transition and the configurational entropy.", "heat_capacity_j_per_g_k": {"100 K": 0.17, "150 K": 0.246, "200 K": 0.303, "250 K": 0.344, "300 K": 0.373, "400 K": 0.408, "500 K": 0.428, "600 K": 0.439}, "vibrational_entropy_at_300_k_j_per_k_and_mole_of_atoms": 22.4, "zero_point_energy_mev_per_atom": 60.0}, "vibrations": {"method": "Our sums over the same harmonic r²SCAN+rVV10 modes and Allen–Feldman diffusivities of our DFT code, with the cells pooled. A participation ratio is 1 where all atoms share a mode's energy equally.", "known_error": "They weren't checked against measurements. In four cells of various glasses, VASP's wavenumbers agreed within about 5 cm⁻¹ (root mean square). So small a cell describes the lowest band poorly, and overstates a localised mode's participation ratio.", "columns": ["per cent of the modes", "their mean diffusivity in mm²/s", "per cent of the conductivity at 300 K", "their mean participation ratio at Γ", "per cent of the infrared intensity at Γ, by the Born charges of every cell"], "by_wavenumber_per_cm": {"0 to 50": [2.0, 0.79, 6.2, 0.16, 0.3], "50 to 100": [9.6, 0.461, 17.1, 0.28, 1.3], "100 to 150": [12.7, 0.419, 20.2, 0.32, 2.3], "150 to 200": [10.1, 0.384, 14.2, 0.35, 4.6], "200 to 250": [8.7, 0.259, 8.0, 0.36, 6.6], "250 to 300": [6.9, 0.188, 4.4, 0.31, 9.1], "300 to 350": [6.6, 0.225, 4.7, 0.27, 13.3], "350 to 400": [6.9, 0.272, 5.6, 0.28, 17.2], "400 to 450": [6.9, 0.294, 5.7, 0.29, 18.1], "450 to 500": [7.2, 0.282, 5.2, 0.29, 10.3], "500 to 550": [7.1, 0.241, 4.0, 0.27, 6.8], "550 to 600": [6.1, 0.208, 2.7, 0.23, 4.4], "600 to 650": [5.4, 0.142, 1.5, 0.16, 3.7], "650 to 700": [2.9, 0.07, 0.4, 0.07, 1.5], "700 to 750": [0.8, 0.012, 0.0, 0.03, 0.5], "750 to 800": [0.1, 0.003, 0.0, null, 0.0]}}, "dielectric_response": {"method": "Perturbation theory in r²SCAN+rVV10 by our DFT code, on a shifted 2×2×2 mesh, with the ions' part from the harmonic modes at Γ. One soft mode can dominate that part in a cell, so these are medians over every cell.", "known_error": "These weren't themselves checked against measurements. In 356 oxide cells both constants were a median 2% above those of a method in VASP, whose static constant erred by about 25% against measured oxides. That one was 1.6 to 1.8 times too high for five of nine films with much La or Zr, and only 0.4 to 0.6 of the four highest measured constants, those of Nb₂O₅, SrTa₂O₆, LaLuO₃ and a bismuth borate.", "electronic_dielectric_constant": 4.57, "static_dielectric_constant": 17.1, "mean_born_charges_e": {"In": 3.27, "O": -2.16, "Sn": 4.03, "Zn": 2.16}}, "notes_on_the_results": {"remarks": ["1 of the 6 melts showed Bragg peaks at first, and ended amorphous only when cooled again, faster."]}, "run_times": ["r²SCAN+rVV10 relaxation, perturbation theory with a field and Allen–Feldman sums in our DFT code, 6 runs (101 to 104 atoms): 609 to 782 s each on 16 vCPUs (AMD EPYC)."]}